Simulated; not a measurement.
{"formula": "RhVO4", "space_group": "Cmmm", "property": "relaxed structure and formation energy", "method": {"name": "r²SCAN", "program": "dft", "known_error": "On oxides and halides in our tests, it missed measured formation enthalpies by 0.07 eV per atom and volumes by 1% on average. Its competing phases and elements may have used any of our builds. Put on one zero, their energies agreed within 0.13 meV per atom in nine of ten, but about one magnetic run in fifty ended in another state."}, "notes": ["A learned potential took the relaxation's first steps, and DFT finished it. No distortion of lower symmetry was looked for, except any that an order of spins or orbitals brings, so the crystal may be unstable against one.", "The hull is built from a list of measured and predicted phases of these elements, in the same method. Most of those were relaxed by a learned potential and then loosely by DFT, which in a few left the potential's cell as it was.", "In our tests the cohesive energies of 22 transition metals missed by 0.4 eV per atom on average, and a compound carries its elements' errors in proportion.", "The states at the Fermi level are averaged over about 0.1 eV.", "A label such as O1 counts that element's sites, in the structure's order.", "The formation energy is relative to fcc Rh, bcc V and O₂ molecules.", "The relaxed crystal is itself among the listed phases, one from the Materials Project.", "Without a U, r²SCAN can turn an insulating oxide or halide with moments into a metal.", "r²SCAN can give a metal moments that are too large, or that the real one lacks, and can choose the wrong order."], "structure": {"cell": {"a": 6.406, "b": 6.364, "c": 2.951}, "sites": [["Rh", "2a", 0, 0, 0], ["V", "2c", 0.5, 0, 0.5], ["O", "4g", 0.3098, 0, 0], ["O", "4j", 0, 0.2062, 0.5]], "relaxed_in": "r²SCAN", "before_relaxation": {"source": "a calculated one from the Alexandria database", "space_group": "Cmmm", "cell": {"a": 6.441, "b": 6.451, "c": 3.069}, "sites": [["Rh", "2a", 0, 0, 0], ["V", "2c", 0.5, 0, 0.5], ["O", "4g", 0.3086, 0, 0], ["O", "4j", 0, 0.199, 0.5]]}}, "values": {"formation_energy_eV_per_atom": -1.797, "energy_above_hull_meV_per_atom": 60, "cohesive_energy_eV_per_atom": 5.38, "band_gap_eV": 0.0, "states_at_fermi_level_per_eV_per_atom": 0.39, "unenhanced_sommerfeld_coefficient_mJ_per_K2_per_mol_of_atoms": 0.92, "density_g_per_cm3": 6.01, "volume_Å3_per_atom": 10.02, "magnetic_order": "ferromagnetic", "kind_of_order_is_decided_in_this_method": true, "net_moment_μB_per_formula_unit": 0.2, "dimensions_of_bonding": 3, "is_polar": false, "nearest_neighbours_Å": {"V–O": 1.87, "Rh–O": 1.97}, "neighbours": {"Rh": "6 O (4 at 1.97 and 2 at 1.98 Å) [RhO₆ octahedron, angles 83 to 97°]", "V": "6 O (2 at 1.87 and 4 at 1.91 Å) [VO₆ octahedron, angles 79 to 101°]", "O1": "2 V at 1.91 Å and 1 Rh at 1.98 Å", "O2": "1 V at 1.87 Å and 2 Rh at 1.97 Å"}, "shortest_distances_of_other_pairs_Å": {"Rh–Rh": 2.95, "V–V": 2.95, "Rh–V": 3.51}, "lowest_mixture_of_other_formulas": [{"formula": "V2O5", "space_group": "P4/n", "share_of_atoms": 0.583, "formation_energy_eV_per_atom": -2.478, "structure_is_from": "our own calculations"}, {"formula": "Rh2O3", "space_group": "Pbca", "share_of_atoms": 0.417, "formation_energy_eV_per_atom": -0.894, "structure_is_from": "the Materials Project"}], "energy_above_that_mixture_meV_per_atom": 21}, "notes_on_the_results": {"notes": ["Through its 6 O, Rh shares edges with 2 Rh, and corners with 8 V. Through its 6 O, V shares edges with 2 V, and corners with 8 Rh.", "The crystal lies 60 meV per atom above another structure of this formula, one from our own calculations in space group Cmcm. That structure has a formation energy of −1.857 eV per atom and 12.0 Å³ per atom, and is listed with 12 atoms in its primitive cell. On its own mesh of k-points, that structure's gap is 0.8 eV in r²SCAN (a full calculation, which looks between those k-points, may find it up to 1 eV narrower, or closed).", "The V₂O₅ in the mixture lies 12 meV per atom below a measured form, which is in space group Pmmn (COD 2020756)."]}, "run_times": {"relaxation_and_ground_state": ["The learned potential PET-OMat, first guess at the structure, which DFT may not use (6 atoms): 15 s on 4 vCPUs (AMD EPYC).", "r²SCAN single point, 13 runs: from 6 s (6 atoms, 300 k-points, light settings) to 35 s (12 atoms, 160 k-points, spin-polarised, light settings) on 4 vCPUs (Intel Xeon), summing to 3.3 min.", "r²SCAN single point, 2 runs (12 atoms, 720 k-points, spin-polarised): 18 to 20 s each on 16 vCPUs (Intel Xeon).", "r²SCAN relaxation, 4 runs (spin-polarised): from 13 s (6 atoms, 576 k-points, 8 steps) to 18 s (12 atoms, 720 k-points, 4 steps) on 16 vCPUs (Intel Xeon), summing to 63 s.", "r²SCAN relaxation (6 atoms, 576 k-points, 6 steps): 15 s on 4 vCPUs (Intel Xeon).", "r²SCAN single point with band energies (6 atoms, 1,440 k-points, bands at 562 k-points, spin-polarised): 15 s on 16 vCPUs (Intel Xeon).", "Together these used 46 vCPU-minutes."]}}